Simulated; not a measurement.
{"formula": "CrRuO4", "space_group": "Cmmm", "property": "relaxed structure and formation energy", "method": {"name": "r²SCAN+U (U = 1 eV on Cr)", "program": "dft", "known_error": "On oxides and halides with a U in our tests, it missed measured formation enthalpies by 0.03 eV per atom and volumes by 1% on average. Its competing phases and elements may have used any of our builds. Put on one zero, their energies agreed within 0.13 meV per atom in nine of ten, but about one magnetic run in fifty ended in another state."}, "notes": ["A learned potential took the relaxation's first steps, and DFT finished it. No distortion of lower symmetry was looked for, except any that an order of spins or orbitals brings, so the crystal may be unstable against one.", "The hull is built from a list of measured and predicted phases of these elements, in the same method. Most of those were relaxed by a learned potential and then loosely by DFT, which in a few left the potential's cell as it was.", "The energies of the metals with a U, and of O₂, F₂ and Cl₂, each have a shift that is fitted to measured formation enthalpies.", "The states at the Fermi level are averaged over about 0.1 eV.", "A label such as O1 counts that element's sites, in the structure's order.", "The formation energy is relative to Cr's fitted energy, hcp Ru and O₂'s fitted energy.", "The calculation leaves out spin–orbit coupling, which is strong on Ru, and can change or remove the moments, and with them the order and any gap.", "r²SCAN+U can choose the wrong magnetic order, or give one to a crystal that really has none."], "caution": "Some of these results are doubtful; see the notes after them.", "structure": {"cell": {"a": 6.368, "b": 6.486, "c": 2.945}, "sites": [["Cr", "2a", 0, 0, 0], ["Ru", "2c", 0.5, 0, 0.5], ["O", "4h", 0.1955, 0, 0.5], ["O", "4i", 0, 0.2987, 0]], "relaxed_in": "r²SCAN+U (U = 1 eV on Cr)", "before_relaxation": {"source": "a calculated one from the Open Quantum Materials Database", "space_group": "Cmmm", "cell": {"a": 6.331, "b": 6.4, "c": 3.078}, "sites": [["Cr", "2a", 0, 0, 0], ["Ru", "2c", 0.5, 0, 0.5], ["O", "4h", 0.1965, 0, 0.5], ["O", "4i", 0, 0.3081, 0]]}}, "values": {"formation_energy_eV_per_atom": -1.695, "energy_above_hull_meV_per_atom": 7, "band_gap_eV": 0.0, "states_at_fermi_level_per_eV_per_atom": 0.34, "unenhanced_sommerfeld_coefficient_mJ_per_K2_per_mol_of_atoms": 0.8, "density_g_per_cm3": 5.93, "volume_Å3_per_atom": 10.14, "magnetic_order": "ferrimagnetic", "kind_of_order_is_decided_in_this_method": true, "net_moment_μB_per_formula_unit": 0.18, "dimensions_of_bonding": 3, "is_polar": false, "nearest_neighbours_Å": {"Cr–O": 1.93, "Ru–O": 1.94}, "neighbours": {"Cr": "6 O (4 at 1.93 and 2 at 1.94 Å) [CrO₆ octahedron, angles 80 to 100°]", "Ru": "6 O (2 at 1.94 and 4 at 1.97 Å) [RuO₆ octahedron, angles 83 to 97°]", "O1": "2 Cr at 1.93 Å and 1 Ru at 1.94 Å", "O2": "1 Cr at 1.94 Å and 2 Ru at 1.97 Å"}, "shortest_distances_of_other_pairs_Å": {"Cr–Cr": 2.95, "Ru–Ru": 2.95, "Cr–Ru": 3.51}, "lowest_mixture_of_other_formulas": [{"formula": "Cr2RuO6", "space_group": "P4_2/mnm", "share_of_atoms": 0.6, "formation_energy_eV_per_atom": -1.835, "structure_is_from": "our own calculations"}, {"formula": "CrRu3O8", "space_group": "Immm", "share_of_atoms": 0.4, "formation_energy_eV_per_atom": -1.502, "structure_is_from": "our own calculations"}], "energy_above_that_mixture_meV_per_atom": 7}, "notes_on_the_results": {"notes": ["Through its 6 O, Cr shares edges with 2 Cr, and corners with 8 Ru. Through its 6 O, Ru shares edges with 2 Ru, and corners with 8 Cr.", "Another structure of this formula, one built by analogy with a form of FeRuO₄, in space group P2_1/c, lies 3 meV per atom below the crystal, which counts as a tie, and has nearly the same volume.", "Occupations of the d shells' natural orbitals, out of 1 for each spin, with U = 1 eV on Cr: Cr, majority 0.97, 0.90, 0.81, 0.35, 0.34 and minority 0.28, 0.26, 0.14, 0.12, 0.08.", "The electrons with a U may settle in several states, and this is the lowest that a search found in this cell.", "The crystal comes out as a metal with its U, which suits insulators: a U favours moments, and an order of charges or orbitals that would open a gap can be missed."]}, "run_times": {"relaxation_and_ground_state": ["The learned potential PET-OMat, first guess at the structure, which DFT may not use (6 atoms): 7 s on 4 vCPUs (AMD EPYC).", "r²SCAN+U single point (6 atoms, 144 k-points, spin-polarised): 68 s on 4 vCPUs (AMD EPYC).", "r²SCAN+U search for the lowest filling of the orbitals, 2 runs (6 atoms, 54 k-points, spin-polarised, light settings): 4 to 7 s each on 4 vCPUs (AMD EPYC).", "r²SCAN+U single point, 22 runs: from 6 s (6 atoms, 72 k-points, spin-polarised, light settings) to 23 s (6 atoms, 1,440 k-points, spin-polarised) on 4 vCPUs (AMD EPYC), summing to 3.9 min.", "r²SCAN+U single point, 9 runs (spin-polarised): from 8 s (12 atoms, 224 k-points, light settings) to 39 s (24 atoms, 384 k-points) on 16 vCPUs (AMD EPYC), summing to 3.1 min.", "r²SCAN+U relaxation, 8 runs (spin-polarised): from 18 s (6 atoms, 600 k-points, 8 steps) to 60 s (24 atoms, 144 k-points, 11 steps) on 16 vCPUs (AMD EPYC), summing to 4.7 min.", "r²SCAN+U single point with band energies (6 atoms, 1,440 k-points, bands at 562 k-points, spin-polarised): 15 s on 16 vCPUs (AMD EPYC).", "Together these used 2.5 vCPU-hours."]}}